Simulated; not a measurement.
{"formula": "ZnSnO3", "space_group": "R-3", "property": "point defect", "of": {"defect": "Li on Zn's site"}, "method": {"name": "DD-RSH-CAM supercell at one k-point, with the atoms held where r²SCAN left them after a search in PBEsol, and corrected for its size", "program": "VASP 6.6.1, with our DFT code for the band gap and the permittivities, and pydefect 0.10.1 for the correction", "known_error": "Four deep acceptors' levels were 0.4 to 1.2 eV deeper than measured."}, "notes": ["Charges from +1 to −1 were calculated, in a supercell of 80 atoms whose images lie 10.6 Å apart. There, at one mean-value k-point, away from Γ, VASP relaxed ten defect structures with PBEsol, and then, with r²SCAN, the best at each charge that the defect held. A relaxation stops, often at its first step in the second functional, once it is predicted to gain under 4 meV more in the first or 8 meV in the second, and that gain is counted. One that runs out of steps may have up to 50 meV left. The size correction (after Kumagai and Oba) uses a static permittivity of 11.8 to 17.7 by axis.", "VASP then ran DD-RSH-CAM on three of the defect's structures and on the perfect cell, with the atoms held. Those are the states that were stable in r²SCAN or might become so, and the hybrid hasn't tested any other charge. The valence-band top is the perfect cell's highest level, moved by r²SCAN's step from its k-point to the true top, and the gap of 4.6 eV is DD-RSH-CAM's by our DFT code. These values leave out spin–orbit coupling, which hardly changes the ground state's gap. DD-RSH-CAM's share of exact exchange falls from 100% at short range to 24% at long range, which is the inverse of the crystal's electronic permittivity, and is half way between at 0.3 Å.", "This Li has no valence electron left to give once the defect's charge is −1, so at +1 the further holes are on the host's atoms. Only the nearest neighbours are listed, so longer bonds may be left out.", "The remaining notes are on the crystal's structure and ground state.", "A real form can lie above another if it is made at high pressure or temperature. DFT can also misrank two forms, as r²SCAN puts rutile above anatase, and hcp Co above bcc.", "The gap of an oxide of Zn, Cd, In or tetravalent Sn in r²SCAN is often half the real one."], "caution": "Some of these results are doubtful; see the notes after them.", "structure": {"cell": {"a": 5.3, "c": 14.058}, "sites": [["Zn", "6c", 0, 0, 0.1351], ["Sn", "6c", 0, 0, 0.3503], ["O", "18f", 0.0074, 0.3061, 0.2519]], "relaxed_in": "r²SCAN", "starting_structure": "a calculated one from the Materials Project"}, "values": {"host_band_gap_eV": 4.64, "stable_charges": [1, 0, -1], "further_charges_may_be_stable": true, "transition_levels": [{"charges": "+1/0", "above_valence_band_eV": 0.62, "below_conduction_band_eV": 4.02}, {"charges": "0/-1", "above_valence_band_eV": 1.86, "below_conduction_band_eV": 2.78}]}, "ground_state": {"method": "r²SCAN", "program": "our DFT code", "energy_above_hull_meV_per_atom": 55, "magnetic_order": "none"}, "notes_on_the_results": {"notes": ["As the Fermi level rises through the gap, the defect's charge goes from +1 to 0, then −1. (+1/0) lies 0.62 eV above the valence-band top and 4.02 eV below the conduction-band bottom. (0/−1) lies 1.86 eV above the valence-band top and 2.78 eV below the conduction-band bottom.", "Counting from the valence-band top, the study from r²SCAN's energies, in HSE06's gap of 3.4 eV, has (0/−1) at 0.82 eV. That puts (0/−1) 2.53 eV below HSE06's conduction-band bottom. That study's energy at a charge of 0 isn't plain r²SCAN's, whose self-interaction tends to spread a carrier. The trapped hole's energy is taken from its orbital, as calculated in the same structure without that carrier.", "At a charge of −1, it has 6 O at 2.03 to 2.37 Å, where Zn had 6 O at 2.03 to 2.29 Å. At a charge of 0, with one unpaired electron and 81% of the atoms' spin on one O, it has 6 O at 2.01 to 2.36 Å, where Zn had 6 O at 2.03 to 2.29 Å. At a charge of +1, it has 5 O at 1.93 to 2.12 Å, where Zn had 6 O at 2.03 to 2.29 Å (of which 1 O is now 2.64 Å away), and lies 0.3 Å off the site, and one O atom has moved 1.4 Å off its site, and two O have formed a bond of 1.51 Å.", "At a charge of +1, DD-RSH-CAM leaves a force of 2.0 eV/Å, net of any in the perfect cell, on an atom, so that state might gain up to some tenths of an eV by relaxing. With self-interaction taken out, the study in r²SCAN traps a hole 0.82 eV from the valence-band top, at a charge of 0. Methods can differ by half an eV or more on such a carrier, even on one structure.", "No starting structure put a second hole into the first one's distortion, so a state with two may lie lower than any here, which would deepen its level or add one.", "In the study in r²SCAN, the last hole at a charge of +1 is bound hardly more deeply, if at all, than one that traps itself in the perfect crystal, which gains 0.32 eV with its self-interaction avoided. So it may belong or pass to the host, and that charge may not be stable. In our tests on nine oxides of Zn, Cd or main-group metals, DD-RSH-CAM's gap was always wider than the measured one, by 0.7 eV on average. So this gap may be too wide, and levels may lie nearer one edge or both than is given.", "The remaining notes are on the crystal's structure and ground state.", "Another structure of this formula, one from the Materials Project in space group R3c, lies 23 meV per atom below the crystal."]}, "run_times": {"this_property": ["Our DFT code, r²SCAN DFPT permittivity and Born charges with their ground state (10 atoms, 5×5×5 k-mesh, further k-points of its own for the field's response): 15 s on 16 vCPUs (AMD EPYC).", "Our DFT code, RPA@r²SCAN dielectric matrix at one q-point with its ground state (10 atoms, 4 k-points, 1,023 empty bands, 150 eV screening cutoff): 9 s on 16 vCPUs (AMD EPYC).", "Our DFT code, DD-RSH-CAM single point (10 atoms, 98 k-points): 36 s on 16 vCPUs (AMD EPYC).", "Our DFT code, DD-RSH-CAM's screened stand-in single point with band energies (10 atoms, 98 k-points, bands at 1 k-point): 33 s on 16 vCPUs (AMD EPYC).", "Our DFT code, r²SCAN single point (10 atoms, 98 k-points): 5 s on 4 vCPUs (AMD EPYC).", "Our DFT code, HSE06 single point with band energies (10 atoms, 98 k-points, bands at 1 k-point): 27 s on 16 vCPUs (AMD EPYC).", "Our DFT code, r²SCAN single point with band energies (10 atoms, 196 k-points, bands at 4 k-points): 8 s on 4 vCPUs (AMD EPYC).", "Our DFT code, r²SCAN DFPT Γ-point phonons, permittivity and Born charges with their ground state (10 atoms, 5×5×5 k-mesh, further k-points of its own for the field's response): 19 s on 16 vCPUs (AMD EPYC).", "pydefect, finite-size charge corrections, 16 runs: 2 to 3 s each on 4 vCPUs, summing to 38 s.", "Its runs, timed or not, include those on the perfect crystal, and the semilocal search for the defect's structures."]}}